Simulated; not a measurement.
{"formula": "C14H14N8S4", "space_group": "P2_1/c", "property": "electric field gradients and quadrupole couplings", "method": {"name": "r²SCAN+rVV10", "program": "dft", "known_error": "In our tests on 74 crystals, 83 quadrupole couplings of various elements lay typically 10% from the measured ones, and within 25% four times in five, though small ones can be far off."}, "notes": ["The gradients are for atoms at rest. Vzz is the tensor's principal value of largest size. A coupling is the size of eQVzz/h, for the isotope's tabulated quadrupole moment Q (Stone, IAEA, INDC(NDS)-0833, 2021). A site's number counts its element's sites in the structure's order.", "Our tests had no ²H, and no ¹⁴N in a molecule. Where water or a CH₃, NH₃ or NH₄ group turns, a measured coupling is an average, and can be far smaller.", "The remaining notes are on the crystal's structure and ground state.", "In a crystal of molecules, the gap in r²SCAN+rVV10 was typically 35 to 45% narrower than by G₀W₀ in our tests."], "caution": "Some of these results are doubtful; see the notes after them.", "structure": {"cell": {"a": 6.992, "b": 7.731, "c": 16.654, "beta": 104.21}, "sites": [["C", "4e", 0.0264, 0.0678, 0.1244], ["C", "4e", 0.0884, 0.5353, 0.9891], ["C", "4e", 0.1414, 0.0194, 0.4178], ["C", "4e", 0.2095, 0.66, 0.0377], ["C", "4e", 0.2555, 0.2109, 0.7003], ["C", "4e", 0.3051, 0.5511, 0.8974], ["C", "4e", 0.3693, 0.7246, 0.0121], ["H", "4e", 0.0558, 0.1155, 0.3775], ["H", "4e", 0.1443, 0.0809, 0.9642], ["H", "4e", 0.1827, 0.7091, 0.0948], ["H", "4e", 0.223, 0.0599, 0.8714], ["H", "4e", 0.3486, 0.5107, 0.8419], ["H", "4e", 0.3996, 0.228, 0.6016], ["H", "4e", 0.4622, 0.6772, 0.549], ["N", "4e", 0.1143, 0.0514, 0.9024], ["N", "4e", 0.1602, 0.1101, 0.085], ["N", "4e", 0.2837, 0.233, 0.1284], ["N", "4e", 0.4175, 0.6725, 0.943], ["S", "4e", 0.0503, 0.1792, 0.218], ["S", "4e", 0.3875, 0.0607, 0.763]], "relaxed_in": "r²SCAN+rVV10", "starting_structure": "a measured one from the Crystallography Open Database"}, "values": {"sites": {"C1": {"Vzz_1e21_V_per_m2": -1.63, "asymmetry": 0.43}, "C2": {"Vzz_1e21_V_per_m2": 3.33, "asymmetry": 0.36}, "C3": {"Vzz_1e21_V_per_m2": 2.95, "asymmetry": 0.08}, "C4": {"Vzz_1e21_V_per_m2": 2.92, "asymmetry": 0.1}, "C5": {"Vzz_1e21_V_per_m2": -1.69, "asymmetry": 0.4}, "C6": {"Vzz_1e21_V_per_m2": 3.27, "asymmetry": 0.67}, "C7": {"Vzz_1e21_V_per_m2": 2.96, "asymmetry": 0.67}, "H1": {"Vzz_1e21_V_per_m2": 2.91, "asymmetry": 0.08, "isotope": "2H", "quadrupole_coupling_size_MHz": 0.201, "highest_NQR_line_MHz": 0.155}, "H2": {"Vzz_1e21_V_per_m2": 3.03, "asymmetry": 0.19, "isotope": "2H", "quadrupole_coupling_size_MHz": 0.21, "highest_NQR_line_MHz": 0.167}, "H3": {"Vzz_1e21_V_per_m2": 2.88, "asymmetry": 0.08, "isotope": "2H", "quadrupole_coupling_size_MHz": 0.199, "highest_NQR_line_MHz": 0.153}, "H4": {"Vzz_1e21_V_per_m2": 3.16, "asymmetry": 0.19, "isotope": "2H", "quadrupole_coupling_size_MHz": 0.218, "highest_NQR_line_MHz": 0.174}, "H5": {"Vzz_1e21_V_per_m2": 2.67, "asymmetry": 0.08, "isotope": "2H", "quadrupole_coupling_size_MHz": 0.185, "highest_NQR_line_MHz": 0.142}, "H6": {"Vzz_1e21_V_per_m2": 1.83, "asymmetry": 0.28, "isotope": "2H", "quadrupole_coupling_size_MHz": 0.126, "highest_NQR_line_MHz": 0.104}, "H7": {"Vzz_1e21_V_per_m2": 2.82, "asymmetry": 0.07, "isotope": "2H", "quadrupole_coupling_size_MHz": 0.195, "highest_NQR_line_MHz": 0.149}, "N1": {"Vzz_1e21_V_per_m2": -8.04, "asymmetry": 0.42, "Vzz_axis": "at 80° to the line to its nearest atom, an H", "isotope": "14N", "quadrupole_coupling_size_MHz": 3.98, "highest_NQR_line_MHz": 3.4}, "N2": {"Vzz_1e21_V_per_m2": 8.59, "asymmetry": 0.4, "Vzz_axis": "at 50° to its shortest bond (to C)", "isotope": "14N", "quadrupole_coupling_size_MHz": 4.25, "highest_NQR_line_MHz": 3.61}, "N3": {"Vzz_1e21_V_per_m2": 6.89, "asymmetry": 0.75, "Vzz_axis": "at 81° to the line to its nearest atom, an H", "isotope": "14N", "quadrupole_coupling_size_MHz": 3.41, "highest_NQR_line_MHz": 3.19}, "N4": {"Vzz_1e21_V_per_m2": -8.34, "asymmetry": 0.25, "Vzz_axis": "at 58° to its shortest bond (to C)", "isotope": "14N", "quadrupole_coupling_size_MHz": 4.12, "highest_NQR_line_MHz": 3.35}, "S1": {"Vzz_1e21_V_per_m2": 18.0, "asymmetry": 0.91, "isotope": "33S", "quadrupole_coupling_size_MHz": 30.2, "highest_NQR_line_MHz": 17.0}, "S2": {"Vzz_1e21_V_per_m2": 21.3, "asymmetry": 0.46, "isotope": "33S", "quadrupole_coupling_size_MHz": 35.7, "highest_NQR_line_MHz": 18.5}}}, "ground_state": {"method": "r²SCAN+rVV10", "program": "dft", "energy_above_hull_meV_per_atom": 209, "magnetic_order": "none"}, "notes_on_the_results": {"notes": ["By Löwdin's projections, N1's p orbital along the axis of Vzz holds 1.68 electrons, and the two across it 1.28 each on average; N2's p orbital along the axis of Vzz holds 0.99 electrons, and the two across it 1.43 each on average; N4's p orbital along the axis of Vzz holds 1.56 electrons, and the two across it 1.17 each on average. These counts move charge from anions to cations, so they compare only between sites with like neighbours, and to about 0.03 electron. In our tests such counts followed large changes of a gradient, but not always those of about 10%.", "Where the asymmetry is near 1, Vzz's sign and axis say little.", "The remaining notes are on the crystal's structure and ground state.", "Its volume ends 8% smaller than in the measured structure from which it began. The calculation leaves out thermal and zero-point expansion."]}, "run_times": {"this_property": ["r²SCAN+rVV10 single point with electric field gradients (80 atoms, 48 k-points): 38 s on 16 vCPUs (AMD EPYC).", "r²SCAN+rVV10 single point (80 atoms, 48 k-points): 71 s on 16 vCPUs (Intel Xeon).", "Together these used 29 vCPU-minutes."]}}